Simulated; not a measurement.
{"material": "amorphous Mg₀.₆Lu₀.₄O₁.₀₃N₀.₁₁ on Ge", "family": "amorphous insulators on silicon, germanium and other cubic channels", "design": {"channel": "Ge", "host": "Mg", "guest": "Lu", "share": 0.4, "nitrogen": 0.1}, "what": "one cell of amorphous Mg₀.₆Lu₀.₄O₁.₀₃N₀.₁₁", "formula": "Lu22Mg33N6O57", "method": "Quenched from the melt with the learned potential PET-MAD, which also gave the vibrations, and relaxed with its cell in r²SCAN (our DFT code). The gap with vibrations is from one snapshot, so its difference from the gap at rest is noisy. A gap is at Γ. It passes over one filled level for every 20 anions, and up to as many empty ones that are spread over fewer than ten atoms. The optical permittivity is from r²SCAN in VASP.", "check_against_measurements": {"summary": "This method failed its check, against internal photoemission from one group on 12 channels and photoemission from seven groups on silicon. Between channels, a change in the insulator's conduction edge over the channel's valence edge was 0.68 eV off (root mean square), where 0.5 was allowed and predicting no change gives 0.70. A change of insulator was 0.69 eV off for electrons, against 0.64, and 0.87 for holes, against 0.92. Without silica, both were about twice as far off as predicting no change. Against internal photoemission, the conduction edges of insulators other than silica lay 0.5 eV too low on silicon, on average, and 0.5 eV too high on germanium. Barriers for holes were 0.7 eV too high on average, and Al₂O₃'s and HfO₂'s on silicon 0.9 to 2.3 eV too high. Nine of the alloy channels weren't compared, SiGe among them. The channel's gap, which the barrier for electrons subtracts, is unchecked, as are the density, the permittivity and the bonds.", "properties": {}}, "caveats": ["By our own rule, a cell is partly crystallised if its cations' strongest Bragg peak is over half a perfect crystal's. Glassy ones have 0.15 to 0.4 of it, and some lie between.", "The hybrid's gaps of these glasses can miss those of real films by about 2 eV either way. Silica's is 9.9 eV against a measured 8.9 (Afanas'ev and Stesmans, 2000)."], "quench_ps": 13.8, "partly_crystallised": false, "density_g_cm3": 6.125, "optical_permittivity_zz": 3.478, "gap_ev": {"r2scan": 2.836, "hse06": 3.638, "dielectric_dependent_pbe0": 4.659, "dielectric_dependent_pbe0_with_vibrations": 4.432}, "cations": {"Lu": {"anions_around": 5.909, "median_bond_angstrom": 2.237}, "Mg": {"anions_around": 4.485, "median_bond_angstrom": 2.036}}, "largest_force_left_ev_angstrom": 0.015, "structure_from_learned_potential": {"lattice_angstrom": [[11.546, 0.0, 0.0], [0.0, 11.546, 0.0], [0.0, 0.0, 11.546]], "sites_fractional": [["O", 0.7093, 0.0884, 0.9252], ["Lu", 0.6566, 0.381, 0.3873], ["O", 0.8496, 0.3775, 0.6525], ["O", 0.4581, 0.0565, 0.3948], ["Lu", 0.7133, 0.139, 0.1072], ["O", 0.0074, 0.5907, 0.2432], ["Lu", 0.5612, 0.9472, 0.2815], ["Mg", 0.866, 0.2938, 0.2835], ["O", 0.5858, 0.7425, 0.5684], ["Lu", 0.8967, 0.7854, 0.7437], ["Mg", 0.8149, 0.184, 0.8317], ["O", 0.1939, 0.6249, 0.1125], ["N", 0.9096, 0.3067, 0.9209], ["Mg", 0.5041, 0.8836, 0.6259], ["O", 0.685, 0.992, 0.4294], ["O", 0.6245, 0.7751, 0.3249], ["O", 0.4065, 0.5937, 0.4603], ["O", 0.7792, 0.8882, 0.642], ["Mg", 0.336, 0.5214, 0.8847], ["Mg", 0.1287, 0.6418, 0.9022], ["O", 0.2865, 0.2194, 0.4195], ["O", 0.6944, 0.3196, 0.1738], ["O", 0.0246, 0.2878, 0.3609], ["O", 0.4278, 0.9016, 0.163], ["O", 0.4019, 0.4128, 0.0087], ["Lu", 0.1763, 0.8387, 0.6849], ["Mg", 0.0419, 0.5012, 0.0965], ["Mg", 0.5836, 0.127, 0.7982], ["Lu", 0.0898, 0.753, 0.1945], ["Lu", 0.359, 0.3966, 0.4568], ["Mg", 0.1351, 0.1693, 0.3674], ["Mg", 0.0568, 0.4551, 0.3493], ["O", 0.534, 0.3085, 0.5117], ["Lu", 0.3718, 0.6304, 0.6375], ["Mg", 0.8811, 0.721, 0.011], ["Mg", 0.5626, 0.4417, 0.877], ["O", 0.8641, 0.1319, 0.2145], ["Mg", 0.0911, 0.9229, 0.9461], ["O", 0.549, 0.1167, 0.179], ["Mg", 0.6632, 0.6415, 0.9166], ["O", 0.6631, 0.5092, 0.5381], ["O", 0.886, 0.9055, 0.3429], ["O", 0.5386, 0.7548, 0.9878], ["Mg", 0.0741, 0.0761, 0.641], ["O", 0.8374, 0.4302, 0.3893], ["Mg", 0.8294, 0.0722, 0.3771], ["O", 0.1756, 0.4906, 0.8134], ["Lu", 0.0687, 0.173, 0.8578], ["N", 0.0677, 0.094, 0.0275], ["Lu", 0.9657, 0.2938, 0.5389], ["Mg", 0.6003, 0.689, 0.1754], ["Mg", 0.8479, 0.5215, 0.5438], ["O", 0.6623, 0.4967, 0.0082], ["O", 0.9374, 0.6128, 0.6812], ["N", 0.4674, 0.0624, 0.6487], ["Mg", 0.6275, 0.6114, 0.6742], ["Lu", 0.0553, 0.9245, 0.4292], ["O", 0.7716, 0.6928, 0.1425], ["O", 0.1585, 0.0034, 0.7877], ["O", 0.3226, 0.146, 0.1149], ["O", 0.634, 0.5403, 0.2848], ["O", 0.4414, 0.6075, 0.1641], ["Lu", 0.3506, 0.7524, 0.0807], ["Mg", 0.8332, 0.0441, 0.6353], ["O", 0.2971, 0.6828, 0.9169], ["N", 0.7738, 0.7733, 0.8857], ["O", 0.1627, 0.3694, 0.0917], ["Mg", 0.0164, 0.678, 0.5194], ["Mg", 0.244, 0.6415, 0.4192], ["O", 0.2264, 0.4872, 0.3454], ["Lu", 0.6646, 0.3536, 0.6628], ["Mg", 0.1308, 0.5202, 0.6474], ["Lu", 0.5507, 0.4424, 0.1416], ["O", 0.9541, 0.0905, 0.5091], ["O", 0.6953, 0.9458, 0.1331], ["O", 0.2646, 0.2157, 0.8494], ["Mg", 0.2334, 0.3331, 0.7316], ["O", 0.0298, 0.4856, 0.5154], ["O", 0.1323, 0.7617, 0.3736], ["Lu", 0.7485, 0.8226, 0.4756], ["Mg", 0.2014, 0.0307, 0.1314], ["O", 0.1133, 0.0283, 0.2787], ["Lu", 0.8969, 0.4753, 0.8125], ["Mg", 0.7975, 0.3916, 0.0453], ["O", 0.9546, 0.8511, 0.1057], ["O", 0.7154, 0.5131, 0.786], ["O", 0.8549, 0.6682, 0.4464], ["Mg", 0.0126, 0.2659, 0.0777], ["O", 0.44, 0.3669, 0.2755], ["N", 0.484, 0.5769, 0.784], ["O", 0.4869, 0.0115, 0.9071], ["O", 0.9235, 0.3936, 0.1569], ["O", 0.5835, 0.2938, 0.8141], ["O", 0.2908, 0.4448, 0.6184], ["O", 0.0119, 0.8376, 0.589], ["Lu", 0.5962, 0.1282, 0.5176], ["Lu", 0.4065, 0.1872, 0.2734], ["Lu", 0.347, 0.0314, 0.789], ["Mg", 0.81, 0.8461, 0.2032], ["O", 0.0661, 0.7899, 0.8371], ["O", 0.7115, 0.1604, 0.6726], ["O", 0.9383, 0.0892, 0.7572], ["O", 0.7484, 0.2219, 0.4166], ["N", 0.3656, 0.8257, 0.7123], ["O", 0.1909, 0.6683, 0.5883], ["O", 0.9743, 0.5838, 0.9631], ["Lu", 0.293, 0.4831, 0.1736], ["Lu", 0.6587, 0.9029, 0.9548], ["O", 0.1004, 0.249, 0.6612], ["Mg", 0.446, 0.0387, 0.0661], ["Lu", 0.8289, 0.5814, 0.2829], ["Mg", 0.339, 0.0775, 0.5148], ["Mg", 0.286, 0.2763, 0.0068], ["Mg", 0.5672, 0.6377, 0.4253], ["Mg", 0.4382, 0.7401, 0.8474], ["Mg", 0.9777, 0.0192, 0.1612], ["O", 0.1967, 0.8685, 0.0775], ["O", 0.1916, 0.9981, 0.5431]]}, "structure_after_r2scan": {"lattice_angstrom": [[11.484, 0.289, -0.542], [0.289, 11.621, -0.052], [-0.542, -0.052, 11.505]], "sites_fractional": [["O", 0.7068, 0.0832, 0.9244], ["Lu", 0.6577, 0.3801, 0.3748], ["O", 0.8791, 0.4023, 0.6387], ["O", 0.4778, 0.0616, 0.3903], ["Lu", 0.7099, 0.1347, 0.1087], ["O", 0.0052, 0.5776, 0.2451], ["Lu", 0.5568, 0.9501, 0.2679], ["Mg", 0.8744, 0.295, 0.2823], ["O", 0.5864, 0.739, 0.5797], ["Lu", 0.8776, 0.8305, 0.746], ["Mg", 0.8178, 0.1577, 0.8305], ["O", 0.1738, 0.6202, 0.1011], ["N", 0.91, 0.2858, 0.9152], ["Mg", 0.5575, 0.8942, 0.6608], ["O", 0.7082, 0.9818, 0.4028], ["O", 0.5872, 0.7738, 0.3307], ["O", 0.4092, 0.5828, 0.4706], ["O", 0.7325, 0.9255, 0.631], ["Mg", 0.332, 0.5249, 0.8741], ["Mg", 0.1116, 0.6296, 0.9258], ["O", 0.3109, 0.2296, 0.4178], ["O", 0.6862, 0.3144, 0.1601], ["O", 0.0297, 0.2903, 0.393], ["O", 0.3952, 0.926, 0.1486], ["O", 0.373, 0.4189, 0.0136], ["Lu", 0.1841, 0.8025, 0.7379], ["Mg", 0.0303, 0.4899, 0.103], ["Mg", 0.5701, 0.1408, 0.8076], ["Lu", 0.0727, 0.7403, 0.2086], ["Lu", 0.3704, 0.394, 0.4769], ["Mg", 0.1562, 0.176, 0.4038], ["Mg", 0.0545, 0.4587, 0.3737], ["O", 0.5572, 0.3022, 0.5061], ["Lu", 0.4247, 0.6684, 0.6391], ["Mg", 0.8644, 0.7092, 0.9877], ["Mg", 0.5888, 0.4522, 0.8488], ["O", 0.8743, 0.1397, 0.2093], ["Mg", 0.051, 0.8988, 0.9876], ["O", 0.5456, 0.1185, 0.1712], ["Mg", 0.6434, 0.6494, 0.946], ["O", 0.6714, 0.5105, 0.5213], ["O", 0.9426, 0.9204, 0.3042], ["O", 0.5241, 0.7669, 0.011], ["Mg", 0.0832, 0.0432, 0.6428], ["O", 0.8422, 0.4382, 0.3805], ["Mg", 0.8446, 0.0612, 0.3615], ["O", 0.1425, 0.4878, 0.8105], ["Lu", 0.0766, 0.1302, 0.8655], ["N", 0.0656, 0.0729, 0.039], ["Lu", 0.9322, 0.2601, 0.5383], ["Mg", 0.5825, 0.69, 0.1782], ["Mg", 0.8539, 0.5327, 0.5289], ["O", 0.6539, 0.4914, 0.0048], ["O", 0.8426, 0.6954, 0.612], ["N", 0.4957, 0.0695, 0.6495], ["Mg", 0.7031, 0.6467, 0.6983], ["Lu", 0.0937, 0.9337, 0.4287], ["O", 0.7467, 0.6919, 0.1128], ["O", 0.1743, 0.9828, 0.7877], ["O", 0.3108, 0.1597, 0.1185], ["O", 0.6311, 0.5414, 0.2702], ["O", 0.4234, 0.6112, 0.1634], ["Lu", 0.3283, 0.7569, 0.0851], ["Mg", 0.8477, 0.0382, 0.6212], ["O", 0.2737, 0.698, 0.9049], ["N", 0.738, 0.7702, 0.855], ["O", 0.1518, 0.3652, 0.101], ["Mg", 0.9902, 0.7166, 0.4941], ["Mg", 0.2373, 0.6293, 0.4468], ["O", 0.2247, 0.482, 0.3578], ["Lu", 0.6919, 0.3634, 0.6527], ["Mg", 0.1531, 0.5242, 0.6429], ["Lu", 0.5372, 0.4422, 0.1251], ["O", 0.9579, 0.0678, 0.5071], ["O", 0.6972, 0.9426, 0.1397], ["O", 0.2511, 0.2064, 0.8597], ["Mg", 0.2005, 0.3076, 0.7306], ["O", 0.031, 0.5525, 0.5158], ["O", 0.1352, 0.7579, 0.3889], ["Lu", 0.7239, 0.8081, 0.4759], ["Mg", 0.221, 0.0189, 0.1493], ["O", 0.1436, 0.0463, 0.2955], ["Lu", 0.9308, 0.4405, 0.8199], ["Mg", 0.7864, 0.3755, 0.0274], ["O", 0.9394, 0.8249, 0.0872], ["O", 0.7391, 0.5005, 0.7846], ["O", 0.8439, 0.7158, 0.3666], ["Mg", 0.0106, 0.2519, 0.0776], ["O", 0.4522, 0.3761, 0.2766], ["N", 0.482, 0.5873, 0.8048], ["O", 0.4838, 0.025, 0.9062], ["O", 0.9115, 0.3883, 0.1504], ["O", 0.607, 0.2987, 0.7965], ["O", 0.2711, 0.3997, 0.6213], ["O", 0.0384, 0.8542, 0.6008], ["Lu", 0.6208, 0.1193, 0.5179], ["Lu", 0.4128, 0.2, 0.2716], ["Lu", 0.3529, 0.0217, 0.7609], ["Mg", 0.8208, 0.8317, 0.2092], ["O", 0.038, 0.7785, 0.8566], ["O", 0.7667, 0.1839, 0.6501], ["O", 0.9307, 0.024, 0.7751], ["O", 0.771, 0.2224, 0.4088], ["N", 0.3892, 0.8413, 0.723], ["O", 0.2342, 0.6634, 0.6202], ["O", 0.9576, 0.567, 0.961], ["Lu", 0.2836, 0.4841, 0.1849], ["Lu", 0.644, 0.9058, 0.9606], ["O", 0.0658, 0.2151, 0.68], ["Mg", 0.4271, 0.0589, 0.0537], ["Lu", 0.821, 0.567, 0.2479], ["Mg", 0.3684, 0.0886, 0.5095], ["Mg", 0.2689, 0.2863, 0.0089], ["Mg", 0.5587, 0.6236, 0.4187], ["Mg", 0.429, 0.7445, 0.8651], ["Mg", 0.9962, 0.0232, 0.1853], ["O", 0.1743, 0.855, 0.1174], ["O", 0.2126, 0.0459, 0.5406]]}, "run_times": ["r²SCAN and HSE06 on the channel's crystal in our DFT code (8 atoms): 44 s on 16 vCPUs (Intel Xeon).", "melt, quench and vibrations of the glass with PET-MAD, 6 runs (118 atoms): 1,874 to 3,359 s each on 4 vCPUs (AMD EPYC, Intel Xeon).", "r²SCAN relaxation of the glass in our DFT code, 6 runs (118 atoms): 185 to 870 s each on 16 vCPUs (AMD EPYC, Intel Xeon).", "levels of the glass in our DFT code, once with HSE06 and twice with dielectric-dependent PBE0, 6 runs (118 atoms): 615 to 1,138 s each on 16 vCPUs (AMD EPYC, Intel Xeon).", "melt and quench of the insulator on the channel with PET-MAD, 10 runs (247 atoms): 731 to 3,007 s each on 16 vCPUs (AMD EPYC, Intel Xeon).", "r²SCAN relaxation of the stack in our DFT code, 10 runs (247 atoms): 397 to 1,429 s each on 16 vCPUs (AMD EPYC, Intel Xeon)."]}